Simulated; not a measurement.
{"formula": "SrCo(AsO4)(OH)", "space_group": "P2_12_12_1", "property": "piezoelectric response", "method": {"name": "r²SCAN+U (U = 2.3 eV on Co), from the Berry phases and stresses of strained cells, the Born charges and the vibrations at Γ, at 0 K, with those charges from Berry phases, and with the electronic permittivity in HSE06, in its magnetic order", "program": "dft", "known_error": "In our tests of r²SCAN on three crystals like wurtzite, d₃₃ was 2 to 20% from the measured one, and a soft crystal's coefficients, or those whose electrons' and atoms' parts largely cancel, can be much further off; none of those tests was on a magnet."}, "notes": ["Perturbation theory here doesn't take r²SCAN with spin, so the electronic permittivity, on which k² and g rest in part, is HSE06's. In our tests HSE06's electronic permittivity was 5% below the measured one in MnO, and 7 to 25% below PBEsol+U's in four oxides. The H nuclei's zero-point motion is left out, and can change the response greatly where a hydrogen bond is short or a group of atoms turns easily.", "The coefficients are the independent ones of one domain, in Voigt's notation, with x along a and y in the plane of a and b. e is for a held strain, and d for a free crystal. Both change sign in the inverted crystal.", "The remaining notes are on the crystal's structure and ground state.", "In our tests on oxides, the gap in r²SCAN with a U missed measured ones by 0.5 eV on average, and was about as often too wide as too narrow.", "r²SCAN+U can choose the wrong magnetic order, or give one to a crystal that really has none."], "structure": {"cell": {"a": 6.054, "b": 7.617, "c": 9.223}, "sites": [["Sr", "4a", 0.0264, 0.1358, 0.1675], ["Co", "4a", 0.2434, 0.2582, 0.5062], ["H", "4a", 0.0102, 0.9946, 0.4889], ["As", "4a", 0.0131, 0.6168, 0.6867], ["O", "4a", 0.0033, 0.104, 0.4344], ["O", "4a", 0.0088, 0.9408, 0.9284], ["O", "4a", 0.0673, 0.7876, 0.5751], ["O", "4a", 0.2293, 0.1414, 0.7224], ["O", "4a", 0.2377, 0.6053, 0.797]], "relaxed_in": "r²SCAN+U (U = 2.3 eV on Co)", "starting_structure": "a calculated one from the Materials Project"}, "values": {"largest_longitudinal_e_C_per_m2": 0.08, "largest_longitudinal_d_pC_per_N": 0.9, "largest_shear_d_pC_per_N": 2.5, "size_of_hydrostatic_d_pC_per_N": 0.0, "largest_longitudinal_g_mV_m_per_N": 11.7, "largest_thickness_coupling_k2_percent": 0.1, "largest_shear_thickness_coupling_k2_percent": 0.3, "largest_clamped_film_e31f_C_per_m2": 0.13, "largest_harvesting_figure_GPa": 0.21, "e_C_per_m2": {"e14": -0.07, "e25": -0.01, "e36": -0.13}, "d_pC_per_N": {"d14": -1.8, "d25": -0.2, "d36": -2.5}, "elastic_constants_GPa": {"C11": 151, "C12": 60.7, "C13": 59.6, "C22": 126, "C23": 50.2, "C33": 195, "C44": 37.2, "C55": 40.3, "C66": 50.4}}, "ground_state": {"method": "r²SCAN+U", "program": "dft", "energy_above_hull_meV_per_atom": 0, "magnetic_order": "antiferromagnetic"}, "notes_on_the_results": {"notes": ["The longitudinal e is largest in size along (x, y, z) = (0.58, 0.58, 0.58), at −0.08 C/m². Of that, +0.06 comes from the electrons with the atoms held, and −0.14 from the atoms' shifts.", "A plate's most nearly longitudinal thickness vibration has a coupling k² of up to 0.1%, with the plate's normal along (x, y, z) = (0.57, 0.62, 0.54). Along it, the static permittivity with the cell held is 8.3, and the stiffness against stretching is 146 GPa. A shear thickness vibration's k² is up to 0.3%, with the normal along (x, y, z) = (0.69, 0.00, 0.73). Its motion is along (x, y, z) = (0.00, 1.00, 0.00), with an e of 0.10 C/m² in size and a stiffness at zero field of 43.4 GPa. The static permittivity along that normal is 8.6.", "In a film that its substrate holds in the plane, the transverse coefficient e₃₁,f, which is the charge on its faces for a stretch in the plane, is up to 0.13 C/m² in size, with the film's normal along (x, y, z) = (0.24, 0.29, 0.93). With that normal, e₃₁,f is +0.13 C/m² for a stretch along (x, y, z) = (−0.70, 0.71, −0.04), against −0.07 for one across that. Of the +0.13, −0.05 comes from the electrons with the atoms held, and +0.18 from the atoms' shifts. The harvesting figure e₃₁,f²/ε is up to 0.21 GPa, with the normal along (x, y, z) = (0.26, 0.33, 0.91), where the film's relative permittivity is 8.8.", "In size, the largest longitudinal d is 0.9 pC/N, along (x, y, z) = (0.58, 0.58, 0.58). The largest voltage coefficient g of a plate with electrodes on its faces, which is d over the free crystal's permittivity, both along its normal, is 11.7 mV m/N, along (x, y, z) = (0.58, 0.58, 0.56). The largest shear coefficient of any cut is 2.5 pC/N in size, with the field along c, and the shear in the plane normal to the field. The crystal isn't polar, so an equal pressure on all sides gives no polarisation.", "A comparison in PBEsol, with a U of 3.32 eV on Co, on the crystal relaxed again, gave no result. One of its runs stopped before its end. That relaxation, and any run in PBEsol with phonons or Berry phases, count in this record's times, but not in its values."]}, "run_times": {"this_property": ["r²SCAN+U finite-difference Γ-point phonons with their ground state (36 atoms, 24 k-points, spin-polarised): 86 min on 16 vCPUs (Intel Xeon).", "r²SCAN+U single point with Berry-phase polarisation, 62 runs (36 atoms, spin-polarised): from 24 s to 2.8 min (both of those: 36 k-points) on 16 vCPUs, summing to 67 min.", "HSE06 single point (36 atoms, 8 k-points, spin-polarised): 15 min on 16 vCPUs (Intel Xeon).", "HSE06 DFPT permittivity and Born charges with their ground state (36 atoms, 8 k-points, further k-points of its own for the field's response, spin-polarised): 13 min on 32 vCPUs (Intel Xeon).", "PBEsol+U single point, 2 runs (36 atoms, 24 k-points, spin-polarised): 93 s to 1.9 min each on 4 vCPUs (Intel Xeon).", "PBEsol+U single point (36 atoms, 96 k-points, spin-polarised): 2.0 min on 16 vCPUs (Intel Xeon).", "PBEsol+U search for the lowest filling of the orbitals (36 atoms, 8 k-points, spin-polarised, light settings): 6.9 min on 4 vCPUs (Intel Xeon).", "PBEsol+U relaxation (36 atoms, 24 k-points, spin-polarised, 7 steps): 23 s on 16 vCPUs (AMD EPYC).", "PBEsol+U single point with band energies, 2 runs (36 atoms, 96 k-points, spin-polarised): 60 s (bands at 75 k-points) and 1.7 min (bands at 6 k-points) on 16 vCPUs.", "PBEsol+U DFPT Γ-point phonons, permittivity and Born charges with their ground state, unfinished (36 atoms, 54 k-points, spin-polarised): 6.3 h on 16 vCPUs (Intel Xeon).", "Together these used 154 vCPU-hours."]}}